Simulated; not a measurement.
{"formula": "V3Rh2Pd3", "space_group": "Immm", "property": "altermagnetism and spin splitting", "method": {"name": "r²SCAN", "program": "dft", "known_error": "Its classing of a given order agreed with a second analysis for all 137 antiferromagnets in our tests, so it is as sure as the calculated order and structure."}, "notes": ["The remaining notes are on the crystal's structure and ground state.", "r²SCAN can give a metal moments that are too large, or that the real one lacks, and can choose the wrong order.", "r²SCAN's large moments on V made several metals' volumes over 5% too large in our tests."], "structure": {"cell": {"a": 3.816, "b": 3.891, "c": 15.29}, "sites": [["V", "2a", 0, 0, 0], ["V", "4j", 0.5, 0, 0.3616], ["Rh", "4i", 0, 0, 0.2514], ["Pd", "2c", 0.5, 0.5, 0], ["Pd", "4j", 0.5, 0, 0.1216]], "relaxed_in": "r²SCAN", "starting_structure": "a calculated one from the Alexandria database"}, "values": {"is_altermagnet": false, "largest_spin_moment_within_a_sphere_μB": 1.9}, "ground_state": {"method": "r²SCAN", "program": "dft", "energy_above_hull_meV_per_atom": 81, "magnetic_order": "antiferromagnetic"}, "notes_on_the_results": {"notes": ["In the calculated order, spins are opposed in half of the V1–V2 pairs at 2.88 Å and in all of the V1–V1 pairs at 3.82 Å. An element's sites are numbered as they come in the structure. The real crystal's pattern can be another.", "It isn't an altermagnet, since a translation takes one spin's atoms to the other's, which makes the two spins' bands the same at every k-point. None of the orders that were searched is one."]}}